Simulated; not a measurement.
{"formula": "KGaP4O12", "space_group": "C2/m", "property": "large polarons", "method": {"name": "r²SCAN, by Fröhlich's model and Feynman's solution of it, from the band masses, the Born charges and the vibrations at Γ", "program": "dft", "known_error": "In our tests on six simple semiconductors and halides, the electrons' coupling lay within 20% of the value that follows from measurements in five (listed by Devreese, arXiv:cond-mat/0004497) and was half of it in CuCl (whose measured phonon we took from memory), and holes, edges of d or f bands and compounds of Pb, Bi or Po weren't tested."}, "notes": ["Masses are in electron masses, at the polar phonons' energy from each band edge, and α is the Fröhlich coupling. The model leaves out short-range forces, which can trap a carrier whatever its α.", "The remaining notes are on the crystal's structure and ground state.", "The gap in r²SCAN is typically 20 to 30% too narrow, by our tests."], "caution": "Some of these results are doubtful; see the notes after them.", "structure": {"cell": {"a": 16.828, "b": 12.285, "c": 5.134, "beta": 101.08}, "sites": [["K", "4i", 0.0912, 0, 0.7429], ["Ga", "4e", 0.25, 0.25, 0], ["P", "8j", 0.0773, 0.2223, 0.1641], ["P", "8j", 0.1897, 0.3799, 0.4689], ["O", "4g", 0, 0.2851, 0], ["O", "4i", 0.3414, 0, 0.6086], ["O", "8j", 0.0539, 0.1229, 0.2881], ["O", "8j", 0.1081, 0.3149, 0.3821], ["O", "8j", 0.1381, 0.2124, 0.9841], ["O", "8j", 0.2164, 0.3743, 0.7628], ["O", "8j", 0.249, 0.152, 0.694]], "relaxed_in": "r²SCAN", "starting_structure": "a measured one from the Crystallography Open Database"}, "values": {"electron_frohlich_coupling": 3.07, "electron_polaron_binding_meV": 197, "electron_polaron_mass_m_e": 1.1, "hole_frohlich_coupling": 11.7, "hole_polaron_binding_meV": null, "hole_polaron_mass_m_e": null, "mean_longitudinal_polar_phonon_meV": 61}, "ground_state": {"method": "r²SCAN", "program": "dft", "energy_above_hull_meV_per_atom": 0, "magnetic_order": "none"}, "notes_on_the_results": {"notes": ["ε∞ is 2.30 and ε₀ is 5.31, and 1/ε∞ − 1/ε₀, as a mean over directions, is 0.245. The longitudinal polar modes that screen most lie between 17 and 161 meV. One mean stands for them only roughly.", "Electrons, at Γ: the conductivity mass is 0.60, and α uses ⟨√m⟩² = 0.60. Summed over the polar modes, α is 3.07, and with a mean phonon of 61 meV the length √(ħ/2mω) is 10.2 Å. The polaron is bound by 197 meV, and its mass is 1.1.", "Holes, at Γ: the conductivity mass is 6.9, and α uses ⟨√m⟩² = 8.8. Summed over the polar modes, α is 11.69, and with a mean phonon of 62 meV the length √(ħ/2mω) is 2.6 Å. The polaron is bound by 1080 meV, and its mass is 4200. With the band's anisotropy, the coupling is taken to add to the polaron's mass as α = 14.14 would in a round band. By direction and band, the masses run from about 3.9 to 20 or more, so one mass stands for them only roughly. The polaron's binding and mass count as no value, since so strongly coupled a carrier may well trap itself and hop, which a large polaron's model doesn't describe."]}, "run_times": {"this_property": ["r²SCAN DFPT Γ-point phonons, permittivity and Born charges with their ground state (36 atoms, 24 k-points, further k-points of its own for the field's response): 2.9 min on 16 vCPUs (AMD EPYC).", "r²SCAN single point with band energies (36 atoms, 24 k-points, bands at 105 k-points): 21 s on 16 vCPUs (AMD EPYC).", "Together these used 52 vCPU-minutes."]}}